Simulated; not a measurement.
{"formula": "MgGe(BO3)2", "space_group": "R-3", "property": "phonon spectrum", "method": {"name": "harmonic phonons by finite displacements in r²SCAN", "program": "The DFT code for the forces and phonopy 4.13 for the interpolation, with our own scripts for the force constants and sums", "known_error": "In our tests of r²SCAN on insulators without moments, the highest optical frequency at Γ, without any longitudinal shift, was typically 1.3% from the measured one (91 crystals) and the entropy at 298 K 1.2% (62), with nine in ten within about 6 and 4%, but one soft polar mode was 30% too low."}, "notes": ["The force constants are from frozen waves at 8 distinct wavevectors, on a superlattice that is at least 14 Å across.", "The LO–TO splitting is from Born charges and ε∞ found by perturbation theory with r²SCAN.", "The optical frequencies at Γ are without the shift of the longitudinal modes.", "The sums over the modes are given whether or not the crystal survives to each temperature, and leave out anharmonicity and thermal expansion.", "An instability between the calculated wavevectors could be missed, as could a weak one to a uniform strain.", "The Debye temperature is that of a Debye spectrum with the same mean frequency, and can lie far from the usual one, which rests on the sound waves.", "The dispersion's lines are in the reciprocal axes of the conventional cell, and run from Γ up to the wave that doubles the primitive cell. A point with * is interpolated, which is least sure for the lowest branches, and can make a real mode imaginary. At ζ = 0 the longitudinal modes have their shift for that direction.", "Wavevectors q are in the reciprocal axes of the conventional cell.", "The remaining notes are on the crystal's structure and ground state.", "The gap in r²SCAN is typically 20 to 30% too narrow, by our tests."], "values": {"has_imaginary_modes": false, "highest_frequency_cm-1": 1431, "optical_frequencies_at_gamma_cm-1": [273, 273, 286, 286, 291, 314, 314, 377, 400, 406, 406, 429, 429, 454, 492, 677, 677, 705, 705, 713, 748, 953, 964, 1251, 1251, 1251, 1251], "highest_longitudinal_frequency_at_gamma_cm-1": 1431, "frequencies_at_zone_boundary_cm-1": {"q = (0, 0, 3/2)": [112, 112, 193, 214, 214, 313, 313, 325, 325, 328, 388, 389, 411, 411, 424, 424, 467, 492, 684, 684, 699, 699, 778, 805, 959, 961, 1244, 1244, 1258, 1258], "q = (1/2, 0, 1/2)": [164, 193, 231, 250, 267, 282, 294, 304, 336, 349, 358, 382, 411, 422, 430, 451, 467, 479, 645, 655, 695, 699, 730, 738, 958, 959, 1258, 1287, 1323, 1388], "q = (0, 1/2, 1)": [167, 187, 216, 253, 256, 286, 290, 317, 330, 332, 382, 383, 398, 426, 463, 464, 469, 483, 642, 655, 692, 697, 729, 740, 958, 962, 1248, 1290, 1311, 1378]}, "dispersion_cm-1": {"(ζ, 0, 0)": {"ζ = 0": [0, 0, 0, 273, 283, 286, 286, 291, 314, 328, 377, 400, 406, 429, 429, 454, 492, 519, 677, 677, 705, 713, 721, 748, 953, 964, 1251, 1251, 1251, 1431], "ζ = 3/4": [136, 144, 190, 263, 268, 276, 300, 309, 328, 354, 365, 387, 408, 418, 438, 449, 469, 484, 659, 681, 687, 698, 744, 765, 957, 960, 1247, 1277, 1290, 1341], "ζ = 3/2": [167, 187, 216, 253, 256, 286, 290, 317, 330, 332, 382, 383, 398, 426, 463, 464, 469, 483, 642, 655, 692, 697, 729, 740, 958, 962, 1248, 1290, 1311, 1378]}, "(ζ, ζ, 0)": {"ζ = 0": [0, 0, 0, 273, 283, 286, 286, 291, 314, 328, 377, 400, 406, 429, 429, 454, 492, 519, 677, 677, 705, 713, 721, 748, 953, 964, 1251, 1251, 1251, 1431], "ζ = 1/3*": [176, 212, 214, 249, 267, 286, 291, 298, 352, 355, 367, 378, 400, 416, 424, 467, 470, 475, 654, 669, 674, 686, 732, 732, 959, 960, 1277, 1288, 1311, 1384], "ζ = 1/2": [167, 187, 216, 253, 256, 286, 290, 317, 330, 332, 382, 383, 398, 426, 463, 464, 469, 483, 642, 655, 692, 697, 729, 740, 958, 962, 1248, 1290, 1311, 1378]}, "(0, 0, ζ)": {"ζ = 0": [0, 0, 0, 273, 273, 286, 286, 314, 314, 377, 387, 400, 406, 406, 429, 429, 474, 492, 677, 677, 705, 705, 748, 826, 953, 968, 1251, 1251, 1251, 1251], "ζ = 3/4*": [70, 70, 126, 243, 243, 300, 300, 325, 325, 358, 387, 396, 405, 405, 429, 429, 470, 493, 680, 680, 702, 702, 759, 819, 955, 965, 1245, 1245, 1257, 1257], "ζ = 3/2": [112, 112, 193, 214, 214, 313, 313, 325, 325, 328, 388, 389, 411, 411, 424, 424, 467, 492, 684, 684, 699, 699, 778, 805, 959, 961, 1244, 1244, 1258, 1258]}}, "density_of_states": {"bin_width_cm-1": 100, "percent_of_modes": [1, 7, 16, 18, 19, 0, 12, 8, 0, 7, 0, 0, 8, 5, 0]}, "mean_frequency_cm-1": 578, "mean_frequency_by_element_cm-1": {"Mg": 303, "Ge": 284, "B": 912, "O": 561}, "debye_temperature_of_the_mean_frequency_K": 1109, "widest_gap_cm-1": 273, "branch_groups": [{"branches": 18, "range_cm-1": [0, 519], "kinetic_energy_percent": {"O": 59, "Mg": 16, "Ge": 16}}, {"branches": 6, "range_cm-1": [641, 826], "kinetic_energy_percent": {"O": 73, "B": 25}}, {"branches": 2, "range_cm-1": [953, 968], "kinetic_energy_percent": {"O": 99}}, {"branches": 4, "range_cm-1": [1241, 1431], "kinetic_energy_percent": {"B": 73, "O": 26}}], "zero_point_energy_meV_per_atom": 107.5, "vibrational_free_energy_meV_per_atom": {"50 K": 107, "100 K": 107, "200 K": 103, "298 K": 94, "600 K": 38, "1000 K": -85}, "vibrational_entropy_J_per_K_mol_atoms": {"50 K": 0.2, "100 K": 1.5, "200 K": 6.2, "298 K": 11.2, "600 K": 23.8, "1000 K": 35.1}, "isochoric_heat_capacity_J_per_K_mol_atoms": {"50 K": 0.6, "100 K": 3.7, "200 K": 10.4, "298 K": 14.7, "600 K": 20.7, "1000 K": 23.2}, "isochoric_specific_heat_at_298_K_J_per_g_K": 0.684, "mean_on_site_force_constant_N_per_m": {"Mg": 144, "Ge": 439, "B": 635, "O": 375}, "rms_displacement_along_one_axis_at_298_K_Å": {"Mg": 0.07, "Ge": 0.052, "B": 0.062, "O": 0.065}, "rms_displacement_along_one_axis_at_0_K_Å": {"Mg": 0.05, "Ge": 0.032, "B": 0.049, "O": 0.05}, "rms_displacement_by_axis_at_298_K_Å": {"Mg": {"c": 0.07, "perpendicular to c": 0.07}, "Ge": {"c": 0.057, "perpendicular to c": 0.05}, "B": {"c": 0.07, "perpendicular to c": 0.057}, "O": {"c": 0.074, "perpendicular to c": 0.06}}}, "structure": {"cell": {"a": 4.573, "c": 14.405}, "sites": [["Mg", "3a", 0, 0, 0], ["Ge", "3b", 0, 0, 0.5], ["B", "6c", 0, 0, 0.2418], ["O", "18f", 0.0219, 0.3112, 0.2441]], "relaxed_in": "r²SCAN", "starting_structure": "a calculated one, made by putting other elements into a structure from the Materials Project or the Crystallography Open Database and relaxing it with the learned potential PET-OMat"}, "ground_state": {"method": "r²SCAN", "program": "dft", "energy_above_hull_meV_per_atom": 0, "magnetic_order": "none"}, "notes_on_the_results": {"notes": ["The zone's boundary is listed only where a wave doubles the cell. The softest mode there has 46% of its kinetic energy on Ge, 44% on O and 10% on B, and moves the atoms mostly perpendicular to c. Ge moves furthest."]}, "run_times": {"this_property": ["r²SCAN single point, 51 runs: from 9 s (10 atoms, 128 k-points) to 24 s (20 atoms, 64 k-points) on 4 vCPUs (AMD EPYC), summing to 16 min.", "r²SCAN single point, 60 runs (40 atoms, 32 k-points): 9 to 19 s each on 16 vCPUs (AMD EPYC), summing to 15 min.", "r²SCAN DFPT permittivity and Born charges with their ground state (10 atoms, 100 k-points, further k-points of its own for the field's response): 6 s on 16 vCPUs (AMD EPYC).", "phonopy, phonon spectrum and thermal properties from given force constants (10 atoms): 7 s on 4 vCPUs (AMD EPYC).", "phonopy, phonon density of states from given force constants (10 atoms): 4 s on 4 vCPUs (AMD EPYC).", "phonopy, phonon dispersion from given force constants (10 atoms): 1 s on 4 vCPUs (AMD EPYC).", "Together these used 5.0 vCPU-hours."]}}